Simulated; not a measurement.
{"formula": "ScPaS4", "space_group": "C2/m", "property": "one free layer's structure and bands, and the energy to peel it off the crystal", "method": {"name": "r²SCAN+rVV10, with HSE06 for the gap that is marked so", "program": "dft", "known_error": "In our tests its exfoliation energies lay within the wide scatter of measurements for three crystals and 35% under the one measurement for a fourth, the gaps of 11 monolayers were on average a fifth narrower than tunnelling spectra give on a substrate (which itself narrows them), and the ionisation energies of three dichalcogenides were within 0.15 eV of the usual values on a substrate, so that with the narrow gaps their affinities came out 0.4 to 0.6 eV too large, while wide-gap BN's ionisation energy was 1.5 eV too small. Those tests were all without HSE06."}, "notes": ["X lies along the layer's a, and Y along its b.", "The layer's other figures leave out spin–orbit coupling.", "The shortest contact between the crystal's layers is S–S.", "The layer was relaxed with about 14 Å of vacuum between its images, keeping its symmetry, and wasn't tested for distortions or unstable vibrations. Its cell is converged to about 0.3% by its stress, with any steps made between relaxations in fixed cells.", "The space group and the ground state are the bulk crystal's, as are the sizes of the errors in the later notes, though their warnings about the method hold for the layer too.", "The remaining notes are on the crystal's structure and ground state.", "Few compounds of Pa have been made, so a missing competing phase is likelier than usual.", "The gap in r²SCAN+rVV10 is typically 20 to 30% too narrow, by our tests.", "With spin–orbit coupling a gap in r²SCAN+rVV10 is usually too narrow, so it needn't be nearer the real one than the gap without."], "caution": "Some of these results are doubtful; see the notes after them.", "values": {"exfoliation_energy_meV_per_Å2": 15.5, "exfoliation_energy_meV_per_atom": 67, "layer_band_gap_eV": 1.72, "layer_gap_is_direct": true, "layer_valence_top_at": "Y", "layer_conduction_bottom_at": "Y", "layer_band_gap_hse06_eV": 2.63, "layer_band_gap_with_spin_orbit_eV": 1.62, "layer_ionisation_energy_eV": 6.85, "layer_electron_affinity_eV": 5.13, "layer_magnetic_order": "none", "layer_thickness_between_outermost_nuclei_Å": 2.82, "layer_strain_when_freed_percent": 0.0, "layer_spacing_in_the_crystal_Å": 5.82, "shortest_contact_between_layers_Å": 3.73}, "structure": {"free_layer": {"layer_group_in_its_standard_setting": "p2/m11", "cell": {"a": 3.932, "b": 6.573, "gamma": 90.0}, "columns": ["element", "x", "y", "height_Å"], "atoms": [["Sc", 0.0, 0.0, 0.0], ["Pa", 0.5, 0.5, 0.0], ["S", 0.0, 0.3301, -1.411], ["S", 0.5, 0.8369, -1.349], ["S", 0.5, 0.1631, 1.349], ["S", 0.0, 0.6699, 1.411]], "relaxed_in": "r²SCAN+rVV10"}, "bulk_crystal": {"cell": {"a": 13.395, "b": 3.932, "c": 6.573, "beta": 119.72}, "sites": [["Sc", "2a", 0, 0, 0], ["Pa", "2d", 0, 0.5, 0.5], ["S", "4i", 0.1211, 0, 0.7923], ["S", "4i", 0.384, 0, 0.7198]], "relaxed_in": "r²SCAN+rVV10", "starting_structure": "a calculated one from the Alexandria database"}}, "ground_state": {"method": "r²SCAN+rVV10", "program": "dft", "energy_above_hull_meV_per_atom": 54, "magnetic_order": "none"}, "notes_on_the_results": {"notes": ["Where the edges lie is less sure than the gap, since other valleys may come close.", "In HSE06, by the DFT code, at the same positions and without spin–orbit coupling, the layer's gap is 2.63 eV, direct or nearly so. The crystal's gap in HSE06 is 2.38 eV.", "In the DFT code's r²SCAN+rVV10, the layer's gap is 1.62 eV with spin–orbit coupling and 1.72 eV without."]}, "run_times": {"this_property": ["r²SCAN+rVV10 single point, 12 runs (6 atoms): from 10 s to 13 s (both of those: 120 k-points) on 4 vCPUs (Intel Xeon), summing to 2.3 min.", "r²SCAN+rVV10 relaxation in a fixed cell, 3 runs (6 atoms, 24 k-points, cell with vacuum, 4 steps): 10 to 20 s each on 4 vCPUs, summing to 40 s.", "r²SCAN+rVV10 single point with band energies, 2 runs (6 atoms, 24 k-points, bands at 55 k-points, cell with vacuum): 8 to 10 s each on 16 vCPUs (Intel Xeon).", "r²SCAN+rVV10 single point with band energies, 3 runs (6 atoms, 24 k-points, cell with vacuum): from 14 s (bands at 10 k-points) to 23 s (bands at 48 k-points) on 4 vCPUs (Intel Xeon), summing to 55 s.", "HSE06 single point with band energies, 2 runs (6 atoms, bands at 3 k-points): 89 s (108 k-points) and 2.5 min (24 k-points) on 16 vCPUs (Intel Xeon).", "r²SCAN+rVV10+SOC single point with band energies, 2 runs (6 atoms, 16 k-points, cell with vacuum): 8 s (bands at 13 k-points) and 9 s (with a search for the band edges over many further k-points) on 16 vCPUs (Intel Xeon).", "Together these used 89 vCPU-minutes."]}}